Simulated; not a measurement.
{"formula": "BaLaAgTe2Se", "space_group": "Cmcm", "property": "dielectric response", "method": {"name": "r²SCAN perturbation theory for the field, and r²SCAN+rVV10 finite displacements for the vibrations, at 0 K", "program": "dft", "known_error": "In our tests against measurements, in r²SCAN, electronic permittivities over 5, in transition metals' compounds, were typically 16% too high (12 crystals), and static ones under 20 in those compounds were 13% off (10, mostly measured at room temperature)."}, "notes": ["In our tests on crystals that have gaps under 1.5 eV and no Pb or Bi, the electronic permittivity was up to 40% off.", "The indices and the reflectance, at normal incidence, hold well below the gap and above the vibrations, and the polarisability is by Clausius and Mossotti's relation. A single permittivity is a mean over directions, and the single index and the reflectance follow from the mean electronic permittivity. The principal indices are listed lowest first, and the birefringence is their spread.", "Tensors have x along a and y in the plane of a and b, and a Born tensor is that of the atom at its site's listed position, with a row for each direction of the field.", "The listed frequencies are harmonic, at Γ and transverse, with each degenerate set given once. Stability away from Γ wasn't calculated.", "The values leave out spin–orbit coupling.", "The remaining notes are on the crystal's structure and ground state.", "r²SCAN+rVV10 puts Cu's and Ag's filled d levels too high, so such a compound's gap is typically 0.6 to 1.1 eV too narrow, and can close.", "With spin–orbit coupling a gap in r²SCAN+rVV10 is usually too narrow, so it needn't be nearer the real one than the gap without."], "values": {"static_permittivity": 14.3, "electronic_permittivity": 7.37, "ionic_permittivity": 6.91, "refractive_index": 2.71, "principal_refractive_indices": [2.674, 2.712, 2.756], "birefringence": 0.082, "reflectance_below_the_gap": 0.213, "electronic_polarisability_Å3_per_formula_unit": 31.0, "static_permittivity_tensor": [[14.8, 0, 0], [0, 13.2, 0], [0, 0, 14.9]], "electronic_permittivity_tensor": [[7.6, 0, 0], [0, 7.15, 0], [0, 0, 7.35]], "born_charges_e": [{"site": "Ag", "mean": 0.7, "tensor": [[0.83, 0, 0], [0, 0.68, 0], [0, 0, 0.6]]}, {"site": "Ba", "mean": 2.91, "tensor": [[2.6, 0, 0], [0, 3.33, 0], [0, 0, 2.79]]}, {"site": "La", "mean": 3.82, "tensor": [[4.42, 0, 0], [0, 2.8, -0.37], [0, -0.14, 4.25]]}, {"site": "Te", "mean": -2.4, "tensor": [[-2.72, 0, 0], [0, -2.32, 0.24], [0, 0.45, -2.14]]}, {"site": "Se", "mean": -2.64, "tensor": [[-2.41, 0, 0], [0, -2.16, 0], [0, 0, -3.35]]}], "infrared_active_frequencies_cm-1": [46, 56, 66, 72, 77, 81, 87, 108, 114, 116, 128, 137, 140, 144, 147, 152], "permittivity_that_each_adds": [0.0, 0.04, 0.12, 0.0, 0.09, 0.68, 1.06, 0.14, 1.7, 1.1, 0.13, 0.55, 0.01, 0.32, 0.71, 0.24], "other_optical_frequencies_cm-1": [48, 48, 55, 63, 66, 71, 75, 92, 98, 104, 110, 111, 132, 136, 136, 140, 160], "highest_polar_longitudinal_frequency_cm-1": 179}, "structure": {"cell": {"a": 4.563, "b": 14.907, "c": 11.25}, "sites": [["Ag", "4c", 0, 0.4738, 0.25], ["Ba", "4c", 0, 0.7347, 0.25], ["La", "4a", 0, 0, 0], ["Te", "8f", 0, 0.3538, 0.0596], ["Se", "4c", 0, 0.0745, 0.25]], "relaxed_in": "r²SCAN+rVV10", "starting_structure": "a calculated one from the Open Quantum Materials Database"}, "ground_state": {"method": "r²SCAN+rVV10", "program": "dft", "energy_above_hull_meV_per_atom": 0, "magnetic_order": "none"}, "notes_on_the_results": {"notes": ["Of the 6.91 that the ions add to the mean permittivity, 1.70 comes from the vibration at 114 cm⁻¹ (kinetic energy 55% La and 40% Te), 1.10 from that at 116 cm⁻¹ (42% Te, 27% Ag and 26% La) and 1.06 from that at 87 cm⁻¹ (63% Ba and 27% Te). The lowest vibration that adds 0.1 or more is at 66 cm⁻¹ (44% Ag, 38% Te and 13% La), and adds 0.12. The polar vibrations' mean frequency, weighted by what each adds and taken over inverse squares, is 106 cm⁻¹.", "The lowest optical vibration's kinetic energy is 46% Te, 30% La and 13% Ba, and the highest one's 93% Se.", "The structure's symmetry forbids piezoelectricity."]}, "run_times": {"this_property": ["r²SCAN+rVV10 finite-difference Γ-point phonons with their ground state (12 atoms, 48 k-points): 72 s on 16 vCPUs (AMD EPYC).", "r²SCAN DFPT permittivity and Born charges with their ground state (12 atoms, 48 k-points, further k-points of its own for the field's response): 55 s on 16 vCPUs (AMD EPYC).", "Together these used 34 vCPU-minutes."]}}